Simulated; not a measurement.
{"formula": "RbKPdSe2", "space_group": "Imm2", "property": "spin–orbit splittings at the band edges", "method": {"name": "r²SCAN with spin–orbit coupling", "program": "dft", "known_error": "In our tests on 11 semiconductors with no atom heavier than tellurium, r²SCAN's split-off energies were typically 5% under the measured ones (in Carrier and Wei, arXiv:cond-mat/0403409), while its gaps are usually too narrow, and its spin splittings have had only one test against measurement (Sakano et al., arXiv:1205.3005)."}, "notes": ["The bands, and so the gap, were made self-consistent with spin–orbit coupling, with no atom moved.", "Coordinates of k are in the reciprocal axes of the conventional cell."], "caution": "The crystal's structure or ground state is in some doubt; see the notes after the results.", "structure": {"cell": {"a": 3.771, "b": 7.494, "c": 9.815}, "sites": [["Rb", "2a", 0, 0, 0], ["K", "2a", 0, 0, 0.3913], ["Pd", "2b", 0, 0.5, 0.1937], ["Se", "4d", 0, 0.2181, 0.6938]], "relaxed_in": "r²SCAN+rVV10", "starting_structure": "a calculated one from the Open Quantum Materials Database"}, "values": {"r²SCAN_gap_without_the_coupling_eV": 1.11, "r²SCAN_gap_with_the_coupling_eV": 1.1, "valence_top_at": "near k = (0.47, 0, 0)", "conduction_bottom_at": "near k = (0.26, 0.5, 0)", "valence_spin_splitting_meV": 9, "conduction_spin_splitting_meV": 3}, "ground_state": {"method": "r²SCAN+rVV10", "program": "dft", "energy_above_hull_meV_per_atom": 6, "magnetic_order": "none"}, "notes_on_the_results": {"notes": ["Without the coupling, neither edge is a threefold level that lies clear of the other bands, so no split-off energy is given.", "Spins at the valence edge: the band's two branches lie 9.1 meV apart. The edge is a valley away from the k-points at which time reversal makes them meet, so it has no linear coefficient. Of such points the band comes nearest to the edge at Γ, 8.2 meV lower, near which its branches part by 2αk, with α of 0.16 eV Å along [0 1 0], 0.09 along [1 0 0], and next to nothing at right angles to both.", "Spins at the conduction edge: the band's two branches lie 3.2 meV apart. The edge is a valley away from the k-points at which time reversal makes them meet, so it has no linear coefficient.", "The remaining notes are on the crystal's structure and ground state.", "At its size, the gap in r²SCAN+rVV10 is typically 20 to 40% too narrow, by our tests, and can be under half the real one."]}, "run_times": {"this_property": ["r²SCAN single point, 2 runs (5 atoms): 9 s (72 k-points) and 11 s (288 k-points) on 4 vCPUs.", "r²SCAN single point with band energies, 3 runs (5 atoms, 72 k-points): from 10 s (bands at 26 k-points) to 22 s (bands at 52 k-points) on 4 vCPUs, summing to 47 s.", "r²SCAN+SOC single point with band energies (5 atoms, 72 k-points, with a search for the band edges over many further k-points): 15 s on 16 vCPUs (AMD EPYC).", "Together these used 8.5 vCPU-minutes."]}}